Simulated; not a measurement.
{"series": "on hydroxylated rutile SnO₂(110), with 4.7 terminal OH and 4.7 bridging OH per nm²: MEt₃ binds at O–H and loses Et as C₂H₆", "what_changes": "the central atom M", "about": "These values are gathered from the members' own records, and the series may have further members that aren't given here. A pair of members is compared in the methods that have both. The methods disagree on it if two put it in opposite orders, each by more than any stated margin, and it's otherwise too close to tell if one is within that margin. Signs are counted likewise. A percentage is null where the mean size is within the margin. Agreement between methods doesn't show that they're right.", "quantities": [{"quantity": "the barrier from the lowest earlier minimum on the surface to the saddle, in eV", "methods_and_checks": ["Plane-wave PAW DFT on slabs in the DFT code, with no zero-point terms. A learned potential proposed the structures, r²SCAN+rVV10 converged them, and any other method is a single point on those. This sort of step missed our check against measurements. Against 4 measured apparent activation energies, of silanes with silica's OH and of water with Al–CH₃, with zero-point terms added, r²SCAN+rVV10 was off by 0.27 eV on average (31% of their mean size), and too low in 2. On the same structures the error was 0.26 eV (30%) in HSE06-D3(BJ), 0.28 eV (33%) in rev-vdW-DF2, 0.48 eV (56%) in RPBE. Of 5 differences over 0.3 eV between those cases, r²SCAN+rVV10 had the right sign in 3, and was off by 0.45 eV (55%) on average. One reference was measured in supercritical CO₂, and one is our slope through two measured rates. No barrier of a metal precursor, or on a nitride, was checked. As a rough test of energies, one molecule's ligand exchanges in r²SCAN+rVV10 released this share of a whole cycle's measured heat, which includes the film's condensation: 72% for Al₂O₃. RPBE has no dispersion term, so can put a state that dispersion binds, as it does a large adsorbed molecule, far too high. The methods' agreement is therefore also counted without it."], "members": [{"member": "Ga", "note": "Its own record lists a doubt.", "r²SCAN+rVV10": 0.43, "HSE06-D3(BJ)": 0.47, "rev-vdW-DF2": 0.5, "RPBE": 0.73}, {"member": "In", "note": "Its own record lists a doubt. A deeper minimum, in which a bond had already parted, isn't counted.", "HSE06-D3(BJ)": 0.3, "rev-vdW-DF2": 0.41, "RPBE": 0.58}]}, {"quantity": "the largest rise on the whole way from the reactants to the products, any desorption included, in eV", "methods_and_checks": ["Plane-wave PAW DFT on slabs in the DFT code, with no zero-point terms. A learned potential proposed the structures, r²SCAN+rVV10 converged them, and any other method is a single point on those. This sort of step missed our check against measurements. Against 4 measured apparent activation energies, of silanes with silica's OH and of water with Al–CH₃, with zero-point terms added, r²SCAN+rVV10 was off by 0.27 eV on average (31% of their mean size), and too low in 2. On the same structures the error was 0.26 eV (30%) in HSE06-D3(BJ), 0.28 eV (33%) in rev-vdW-DF2, 0.48 eV (56%) in RPBE. Of 5 differences over 0.3 eV between those cases, r²SCAN+rVV10 had the right sign in 3, and was off by 0.45 eV (55%) on average. One reference was measured in supercritical CO₂, and one is our slope through two measured rates. No barrier of a metal precursor, or on a nitride, was checked. As a rough test of energies, one molecule's ligand exchanges in r²SCAN+rVV10 released this share of a whole cycle's measured heat, which includes the film's condensation: 72% for Al₂O₃. RPBE has no dispersion term, so can put a state that dispersion binds, as it does a large adsorbed molecule, far too high. The methods' agreement is therefore also counted without it."], "members": [{"member": "Ga", "note": "Its own record lists a doubt.", "r²SCAN+rVV10": 0.43, "HSE06-D3(BJ)": 0.47, "rev-vdW-DF2": 0.5, "RPBE": 1.14}, {"member": "In", "note": "Its own record lists a doubt. A deeper minimum, in which a bond had already parted, isn't counted.", "HSE06-D3(BJ)": 0.3, "rev-vdW-DF2": 0.41, "RPBE": 0.92}]}, {"quantity": "the saddle's energy from the gas, in eV", "methods_and_checks": ["Plane-wave PAW DFT on slabs in the DFT code, with no zero-point terms. A learned potential proposed the structures, r²SCAN+rVV10 converged them, and any other method is a single point on those. This sort of step missed our check against measurements. Against 4 measured apparent activation energies, of silanes with silica's OH and of water with Al–CH₃, with zero-point terms added, r²SCAN+rVV10 was off by 0.27 eV on average (31% of their mean size), and too low in 2. On the same structures the error was 0.26 eV (30%) in HSE06-D3(BJ), 0.28 eV (33%) in rev-vdW-DF2, 0.48 eV (56%) in RPBE. Of 5 differences over 0.3 eV between those cases, r²SCAN+rVV10 had the right sign in 3, and was off by 0.45 eV (55%) on average. One reference was measured in supercritical CO₂, and one is our slope through two measured rates. No barrier of a metal precursor, or on a nitride, was checked. As a rough test of energies, one molecule's ligand exchanges in r²SCAN+rVV10 released this share of a whole cycle's measured heat, which includes the film's condensation: 72% for Al₂O₃. RPBE has no dispersion term, so can put a state that dispersion binds, as it does a large adsorbed molecule, far too high. The methods' agreement is therefore also counted without it."], "members": [{"member": "Ga", "note": "Its own record lists a doubt.", "r²SCAN+rVV10": -0.61, "HSE06-D3(BJ)": -0.61, "rev-vdW-DF2": -0.34, "RPBE": 1.14}, {"member": "In", "note": "Its own record lists a doubt. A deeper minimum, in which a bond had already parted, isn't counted.", "r²SCAN+rVV10": -0.81, "HSE06-D3(BJ)": -0.82, "rev-vdW-DF2": -0.52, "RPBE": 0.92}], "agreement": {"margin": 0.03, "all methods but RPBE": {"on_each_member's_sign": {"agree": 2, "disagree": 0}, "on_each_pair's_order": {"agree": 1, "disagree": 0}}, "all methods": {"on_each_member's_sign": {"agree": 0, "disagree": 2}, "on_each_pair's_order": {"agree": 1, "disagree": 0}}, "HSE06-D3(BJ) against r²SCAN+rVV10": {"on_each_member's_sign": {"agree": 2, "disagree": 0}, "on_each_pair's_order": {"agree": 1, "disagree": 0}, "mean_difference": -0.005, "mean_absolute_difference_as_percent_of_the_mean_size": 0.7, "mean_absolute_difference_in_changes_between_members_as_percent_of_their_mean_size": 5.0}, "rev-vdW-DF2 against r²SCAN+rVV10": {"on_each_member's_sign": {"agree": 2, "disagree": 0}, "on_each_pair's_order": {"agree": 1, "disagree": 0}, "mean_difference": 0.28, "mean_absolute_difference_as_percent_of_the_mean_size": 39.4, "mean_absolute_difference_in_changes_between_members_as_percent_of_their_mean_size": 10.0}, "RPBE against r²SCAN+rVV10": {"on_each_member's_sign": {"agree": 0, "disagree": 2}, "on_each_pair's_order": {"agree": 1, "disagree": 0}, "mean_difference": 1.74, "mean_absolute_difference_as_percent_of_the_mean_size": 245.1, "mean_absolute_difference_in_changes_between_members_as_percent_of_their_mean_size": 10.0}}}, {"quantity": "the adsorption energy, in eV", "methods_and_checks": ["Plane-wave PAW DFT on slabs in the DFT code, with no zero-point terms. A learned potential proposed the structures, r²SCAN+rVV10 converged them, and any other method is a single point on those. This sort of step missed our check against measurements. Against 4 measured apparent activation energies, of silanes with silica's OH and of water with Al–CH₃, with zero-point terms added, r²SCAN+rVV10 was off by 0.27 eV on average (31% of their mean size), and too low in 2. On the same structures the error was 0.26 eV (30%) in HSE06-D3(BJ), 0.28 eV (33%) in rev-vdW-DF2, 0.48 eV (56%) in RPBE. Of 5 differences over 0.3 eV between those cases, r²SCAN+rVV10 had the right sign in 3, and was off by 0.45 eV (55%) on average. One reference was measured in supercritical CO₂, and one is our slope through two measured rates. No barrier of a metal precursor, or on a nitride, was checked. As a rough test of energies, one molecule's ligand exchanges in r²SCAN+rVV10 released this share of a whole cycle's measured heat, which includes the film's condensation: 72% for Al₂O₃. RPBE has no dispersion term, so can put a state that dispersion binds, as it does a large adsorbed molecule, far too high. The methods' agreement is therefore also counted without it."], "members": [{"member": "Ga", "note": "Its own record lists a doubt.", "r²SCAN+rVV10": -1.04, "HSE06-D3(BJ)": -1.08, "rev-vdW-DF2": -0.84, "RPBE": 0.4}, {"member": "In", "note": "Its own record lists a doubt. A deeper minimum, in which a bond had already parted, isn't counted.", "HSE06-D3(BJ)": -1.11, "rev-vdW-DF2": -0.94, "RPBE": 0.34}]}, {"quantity": "the reaction energy, in eV", "methods_and_checks": ["Plane-wave PAW DFT on slabs in the DFT code, with no zero-point terms. A learned potential proposed the structures, r²SCAN+rVV10 converged them, and any other method is a single point on those. This sort of step missed our check against measurements. Against 4 measured apparent activation energies, of silanes with silica's OH and of water with Al–CH₃, with zero-point terms added, r²SCAN+rVV10 was off by 0.27 eV on average (31% of their mean size), and too low in 2. On the same structures the error was 0.26 eV (30%) in HSE06-D3(BJ), 0.28 eV (33%) in rev-vdW-DF2, 0.48 eV (56%) in RPBE. Of 5 differences over 0.3 eV between those cases, r²SCAN+rVV10 had the right sign in 3, and was off by 0.45 eV (55%) on average. One reference was measured in supercritical CO₂, and one is our slope through two measured rates. No barrier of a metal precursor, or on a nitride, was checked. As a rough test of energies, one molecule's ligand exchanges in r²SCAN+rVV10 released this share of a whole cycle's measured heat, which includes the film's condensation: 72% for Al₂O₃. RPBE has no dispersion term, so can put a state that dispersion binds, as it does a large adsorbed molecule, far too high. The methods' agreement is therefore also counted without it."], "members": [{"member": "Ga", "note": "Its own record lists a doubt.", "r²SCAN+rVV10": -2.23, "HSE06-D3(BJ)": -2.21, "rev-vdW-DF2": -1.94, "RPBE": -1.11}, {"member": "In", "note": "Its own record lists a doubt. A deeper minimum, in which a bond had already parted, isn't counted.", "r²SCAN+rVV10": -2.38, "HSE06-D3(BJ)": -2.36, "rev-vdW-DF2": -2.07, "RPBE": -1.33}], "agreement": {"margin": 0.03, "all methods but RPBE": {"on_each_member's_sign": {"agree": 2, "disagree": 0}, "on_each_pair's_order": {"agree": 1, "disagree": 0}}, "all methods": {"on_each_member's_sign": {"agree": 2, "disagree": 0}, "on_each_pair's_order": {"agree": 1, "disagree": 0}}, "HSE06-D3(BJ) against r²SCAN+rVV10": {"on_each_member's_sign": {"agree": 2, "disagree": 0}, "on_each_pair's_order": {"agree": 1, "disagree": 0}, "mean_difference": 0.02, "mean_absolute_difference_as_percent_of_the_mean_size": 0.9, "mean_absolute_difference_in_changes_between_members_as_percent_of_their_mean_size": 0.0}, "rev-vdW-DF2 against r²SCAN+rVV10": {"on_each_member's_sign": {"agree": 2, "disagree": 0}, "on_each_pair's_order": {"agree": 1, "disagree": 0}, "mean_difference": 0.3, "mean_absolute_difference_as_percent_of_the_mean_size": 13.0, "mean_absolute_difference_in_changes_between_members_as_percent_of_their_mean_size": 13.3}, "RPBE against r²SCAN+rVV10": {"on_each_member's_sign": {"agree": 2, "disagree": 0}, "on_each_pair's_order": {"agree": 1, "disagree": 0}, "mean_difference": 1.08, "mean_absolute_difference_as_percent_of_the_mean_size": 47.1, "mean_absolute_difference_in_changes_between_members_as_percent_of_their_mean_size": 46.7}}}]}